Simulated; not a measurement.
{"material": "Tl(0001) on TaN-ended Ta₂N(10−11) (ε-Fe₂N structure)", "family": "metal films on conducting carbides and nitrides", "design": {"metal": "Tl(0001)", "substrate": "Ta2N(10-11):TaN"}, "interface": "Tl(0001) on TaN-ended Ta₂N(10−11) (ε-Fe₂N structure)", "metal_structure": "hcp", "model": "A clean film on a clean face, at 0 K. It is strained to a common cell with at least six of its atoms to a layer, and never to a smaller one or a multiple of that, even where the two lattices match, so it usually meets the face at many different sites. The work of adhesion is the work to part them, or twice the metal's surface energy if that is less. The contact angle follows from it by the Young–Dupré equation.", "method": "r²SCAN+rVV10 with PAW at 450 eV, in the DFT code. The learned potential PET-MAD searched for the face's reconstruction and the film's placing, and DFT relaxed the lowest that it found, with the ceramic's lower half held and the film's outer layers rigid. There is no dipole correction. Each material's crystal and surface energy, and an insulator's band edges, were calculated once beforehand, and aren't among this design's timed runs.", "check_against_measurements": {"summary": "The work of adhesion was compared with published wetting, mostly read at second hand (Samsonov 1980, Xiao 1996, Nicholas 1998, Frage 2002, and others). Nearly all is of liquid drops, whose works were divided by 0.78, the median ratio of the liquids' measured tensions to the calculated surface energies. Only six pairs on these crystals were scored, too few for a verdict. Changes between Ag, Cu, Co and Ni on TiN were 0.89 J/m² off, against 1.68 for predicting none. The one change of substrate was 2.7 J/m² off, against a single doubtful angle for Co on ZrN, so the least change is supported only for a change of metal. On TiN and TiC, Ag, Cu, Co and Sn came out 0.5 to 1.2 J/m² too high. Pairs that reacted in the laboratory or were disputed were left out, though some are allowed here, such as Co on TiC. The angle was not scored, and the height is unchecked. Those six are all on the rock salt structure. Two that were found later, Cu on Mo₂C and Ag on Ti₂SnC, were missed by 0.1 and 0.2 J/m². The second was calculated to wet fully, so its value is just twice silver's surface energy. The other structures are unchecked, as are films of Sb, Bi and compounds.", "properties": {"work of adhesion": {"bar": "missed, with an error in a change of 1.30 J/m² where at most 0.45 was allowed, on 4 independent changes where 8 were needed", "least_change_taken_as_resolved": "1.5 J/m²"}}}, "warnings": ["This face's ending names its highest atoms, or an ionic crystal's highest cation, which needn't make up its whole outer plane."], "work_of_adhesion_J_per_m2": 0.94, "work_to_part_J_per_m2": 1.39, "work_to_part_before_sides_relax_J_per_m2": 1.62, "work_to_part_by_PET_MAD_J_per_m2": 1.07, "given_back_as_sides_relax_J_per_m2": {"film": 0.11, "ceramic": 0.12}, "contact_angle_degrees": 0, "metal_surface_energy_J_per_m2": 0.47, "ceramic_surface_energy_mean_of_both_faces_J_per_m2": 3.28, "first_layer_above_highest_ceramic_atom_angstrom": 2.24, "first_layer_to_nearest_ceramic_atom": {"Tl–Ta": {"least_angstrom": 2.89, "mean_angstrom": 3.06, "film_atoms": 10, "film_atoms_near_the_least": 9, "near_means_within_angstrom": 0.35}, "Tl–N": {"least_angstrom": 2.64, "mean_angstrom": 3.18, "film_atoms": 10, "film_atoms_near_the_least": 2, "near_means_within_angstrom": 0.35}}, "in_the_top_angstrom_of_a_cell_of_the_bare_face": "2 N and 2 Ta", "area_angstrom2": 106.4, "film_principal_strains": [0.0369, -0.0269], "angle_as_laid_between_film_shortest_in_plane_bond_and_face_shortest_repeat_degrees": 11.1, "k_mesh": [4, 2, 1], "crystals": ["Ta₂N is indexed in P-31m, with a = 5.279 Å, c = 4.921 Å, as DFT relaxed it. It started from the Materials Project's entry mp-1079438, which PET-MAD relaxed first."], "structure_relaxed_by_PET_MAD": {"cell_angstrom": [[-5.286, 4.913, 0.0], [-11.078, -9.826, 0.0], [0.0, 0.0, 30.881]], "elements": ["Ta", "Ta", "Ta", "Ta", "Ta", "Ta", "Ta", "Ta", "Ta", "N", "N", "N", "Ta", "Ta", "Ta", "N", "N", "N", "Ta", "Ta", "Ta", "N", "N", "N", "Ta", "Ta", "Ta", "Ta", "Ta", "Ta", "Ta", "Ta", "Ta", "Ta", "Ta", "Ta", "N", "N", "N", "Ta", "Ta", "Ta", "N", "N", "N", "Ta", "Ta", "Ta", "N", "N", "N", "Ta", "Ta", "Ta", "Ta", "Ta", "Ta", "Ta", "Ta", "Ta", "Ta", "Ta", "Ta", "N", "N", "N", "Ta", "Ta", "Ta", "N", "N", "N", "Ta", "Ta", "Ta", "N", "N", "N", "Ta", "Ta", "Ta", "Tl", "Tl", "Tl", "Tl", "Tl", "Tl", "Tl", "Tl", "Tl", "Tl", "Tl", "Tl", "Tl", "Tl", "Tl", "Tl", "Tl", "Tl", "Tl", "Tl", "Tl", "Tl", "Tl", "Tl", "Tl", "Tl", "Tl", "Tl", "Tl", "Tl", "Tl", "Tl", "Tl", "Tl", "Tl", "Tl", "Tl", "Tl", "Tl", "Tl"], "positions_angstrom": [[-9.356, -3.283, 5.5], [-11.287, -8.196, 5.5], [-7.426, 1.63, 5.5], [-11.977, -2.789, 5.998], [-2.83, 2.124, 5.998], [-4.76, -2.789, 5.998], [-9.0, -5.879, 6.497], [-5.138, 3.947, 6.497], [-7.069, -0.966, 6.497], [-6.941, -5.761, 6.634], [-14.158, -5.761, 6.634], [-5.01, -0.848, 6.634], [-10.133, -0.786, 6.986], [-12.064, -5.699, 6.986], [-2.916, -0.786, 6.986], [-8.636, -2.254, 7.172], [-10.567, -7.167, 7.172], [-6.705, 2.659, 7.172], [-14.401, -3.817, 7.468], [-5.253, 1.096, 7.468], [-7.184, -3.817, 7.468], [-12.257, -3.701, 7.834], [-3.11, 1.212, 7.834], [-5.041, -3.701, 7.834], [-10.11, -3.59, 8.128], [-12.04, -8.503, 8.128], [-8.179, 1.324, 8.128], [-12.45, -1.741, 8.697], [-14.381, -6.654, 8.697], [-5.233, -1.741, 8.697], [-8.184, -1.52, 9.16], [-10.115, -6.433, 9.16], [-6.253, 3.393, 9.16], [-12.456, -4.559, 9.782], [-3.309, 0.354, 9.782], [-5.24, -4.559, 9.782], [-10.319, -4.453, 10.05], [-1.171, 0.46, 10.05], [-8.388, 0.46, 10.05], [-15.39, -4.347, 10.331], [-6.243, 0.568, 10.329], [-8.174, -4.343, 10.327], [-6.686, -5.851, 10.639], [-13.903, -5.854, 10.639], [-4.756, -0.938, 10.643], [-10.53, -2.494, 10.964], [-12.458, -7.406, 10.964], [-3.314, -2.492, 10.969], [-8.39, -2.408, 11.179], [-10.317, -7.321, 11.18], [-6.457, 2.504, 11.179], [-8.183, -7.164, 11.422], [-4.321, 2.659, 11.43], [-6.254, -2.25, 11.431], [-8.538, -0.446, 11.984], [-10.471, -5.36, 11.996], [-1.327, -0.449, 11.985], [-6.297, -5.057, 12.6], [-13.503, -5.069, 12.604], [-4.37, -0.148, 12.611], [-8.556, -3.263, 13.188], [-10.487, -8.179, 13.204], [-6.623, 1.647, 13.198], [-13.608, -3.126, 13.436], [-4.467, 1.794, 13.455], [-6.408, -3.119, 13.446], [-11.484, -3.145, 13.638], [-2.339, 1.785, 13.628], [-4.282, -3.14, 13.651], [-9.967, -4.627, 13.976], [-0.834, 0.278, 13.963], [-8.049, 0.277, 13.953], [-8.462, -6.107, 14.155], [-4.597, 3.732, 14.162], [-6.547, -1.197, 14.188], [-11.664, -1.207, 14.474], [-13.563, -6.137, 14.478], [-4.437, -1.21, 14.481], [-9.637, -1.004, 14.62], [-11.55, -5.924, 14.649], [-2.407, -1.019, 14.617], [-23.904, -3.361, 16.632], [-21.284, -5.544, 17.088], [-21.879, -9.028, 16.845], [-24.427, -6.939, 16.884], [-25.194, -10.216, 17.102], [-25.831, -13.454, 16.375], [-27.824, -7.794, 16.938], [-28.467, -11.033, 17.532], [-18.138, -4.322, 17.059], [-20.899, -1.971, 17.105], [-22.604, -1.369, 19.824], [-19.88, -3.769, 19.865], [-20.463, -7.294, 19.781], [-23.178, -4.768, 19.78], [-23.659, -8.276, 19.743], [-24.227, -11.796, 19.768], [-26.322, -5.846, 19.689], [-26.887, -9.304, 19.912], [-27.502, -12.849, 19.866], [-30.34, -10.188, 19.858], [-23.81, -3.029, 22.623], [-21.167, -5.486, 22.623], [-21.797, -8.925, 22.623], [-24.44, -6.468, 22.623], [-25.07, -9.907, 22.623], [-25.699, -13.347, 22.623], [-27.712, -7.451, 22.623], [-28.342, -10.89, 22.623], [-17.894, -4.503, 22.623], [-20.537, -2.046, 22.623], [-22.509, -1.555, 25.381], [-19.866, -4.012, 25.381], [-20.496, -7.451, 25.381], [-23.139, -4.994, 25.381], [-23.769, -8.433, 25.381], [-24.398, -11.873, 25.381], [-26.412, -5.977, 25.381], [-27.042, -9.416, 25.381], [-27.671, -12.855, 25.381], [-30.314, -10.399, 25.381]]}, "structure_relaxed_by_DFT": {"cell_angstrom": [[-5.286, 4.913, 0.0], [-11.078, -9.826, 0.0], [0.0, 0.0, 30.881]], "elements": ["Ta", "Ta", "Ta", "Ta", "Ta", "Ta", "Ta", "Ta", "Ta", "N", "N", "N", "Ta", "Ta", "Ta", "N", "N", "N", "Ta", "Ta", "Ta", "N", "N", "N", "Ta", "Ta", "Ta", "Ta", "Ta", "Ta", "Ta", "Ta", "Ta", "Ta", "Ta", "Ta", "N", "N", "N", "Ta", "Ta", "Ta", "N", "N", "N", "Ta", "Ta", "Ta", "N", "N", "N", "Ta", "Ta", "Ta", "Ta", "Ta", "Ta", "Ta", "Ta", "Ta", "Ta", "Ta", "Ta", "N", "N", "N", "Ta", "Ta", "Ta", "N", "N", "N", "Ta", "Ta", "Ta", "N", "N", "N", "Ta", "Ta", "Ta", "Tl", "Tl", "Tl", "Tl", "Tl", "Tl", "Tl", "Tl", "Tl", "Tl", "Tl", "Tl", "Tl", "Tl", "Tl", "Tl", "Tl", "Tl", "Tl", "Tl", "Tl", "Tl", "Tl", "Tl", "Tl", "Tl", "Tl", "Tl", "Tl", "Tl", "Tl", "Tl", "Tl", "Tl", "Tl", "Tl", "Tl", "Tl", "Tl", "Tl"], "positions_angstrom": [[-9.356, -3.283, 5.5], [-11.287, -8.196, 5.5], [-7.426, 1.63, 5.5], [-11.977, -2.789, 5.998], [-2.83, 2.124, 5.998], [-4.76, -2.789, 5.998], [-9.0, -5.879, 6.497], [-5.138, 3.947, 6.497], [-7.069, -0.966, 6.497], [-6.941, -5.761, 6.634], [-14.158, -5.761, 6.634], [-5.01, -0.848, 6.634], [-10.133, -0.786, 6.986], [-12.064, -5.699, 6.986], [-2.916, -0.786, 6.986], [-8.636, -2.254, 7.172], [-10.567, -7.167, 7.172], [-6.705, 2.659, 7.172], [-14.401, -3.817, 7.468], [-5.253, 1.096, 7.468], [-7.184, -3.817, 7.468], [-12.257, -3.701, 7.834], [-3.11, 1.212, 7.834], [-5.041, -3.701, 7.834], [-10.11, -3.59, 8.128], [-12.04, -8.503, 8.128], [-8.179, 1.324, 8.128], [-12.45, -1.741, 8.697], [-14.381, -6.654, 8.697], [-5.233, -1.741, 8.697], [-8.184, -1.52, 9.16], [-10.115, -6.433, 9.16], [-6.253, 3.393, 9.16], [-12.456, -4.559, 9.782], [-3.309, 0.354, 9.782], [-5.24, -4.559, 9.782], [-10.319, -4.453, 10.05], [-1.171, 0.46, 10.05], [-8.388, 0.46, 10.05], [-15.391, -4.346, 10.3], [-6.242, 0.568, 10.303], [-8.174, -4.34, 10.298], [-6.7, -5.869, 10.611], [-13.915, -5.873, 10.62], [-4.768, -0.959, 10.619], [-10.53, -2.493, 10.939], [-12.459, -7.407, 10.945], [-3.313, -2.496, 10.944], [-8.399, -2.413, 11.166], [-10.329, -7.326, 11.162], [-6.467, 2.494, 11.167], [-8.189, -7.179, 11.402], [-4.329, 2.648, 11.417], [-6.26, -2.263, 11.416], [-8.573, -0.454, 11.972], [-10.491, -5.366, 11.97], [-1.349, -0.46, 11.967], [-6.333, -5.081, 12.575], [-13.555, -5.087, 12.592], [-4.401, -0.174, 12.589], [-8.576, -3.271, 13.157], [-10.509, -8.191, 13.158], [-6.643, 1.642, 13.171], [-13.641, -3.128, 13.37], [-4.507, 1.777, 13.414], [-6.448, -3.135, 13.401], [-11.514, -3.129, 13.587], [-2.371, 1.777, 13.58], [-4.314, -3.14, 13.594], [-9.985, -4.624, 13.947], [-0.855, 0.274, 13.927], [-8.073, 0.276, 13.936], [-8.494, -6.109, 14.13], [-4.632, 3.723, 14.143], [-6.584, -1.198, 14.145], [-11.714, -1.216, 14.456], [-13.598, -6.192, 14.469], [-4.478, -1.254, 14.451], [-9.687, -0.988, 14.578], [-11.586, -5.911, 14.55], [-2.434, -1.004, 14.559], [-23.607, -3.247, 16.479], [-21.225, -5.398, 16.944], [-21.628, -8.812, 16.693], [-24.345, -7.054, 16.698], [-25.002, -10.243, 17.027], [-25.904, -13.311, 16.169], [-27.695, -7.845, 16.776], [-28.42, -10.961, 17.399], [-18.095, -4.226, 16.904], [-20.694, -1.768, 17.096], [-22.669, -1.472, 19.568], [-19.887, -3.882, 19.659], [-20.528, -7.34, 19.512], [-23.257, -4.826, 19.541], [-23.68, -8.303, 19.548], [-24.251, -11.915, 19.544], [-26.363, -5.896, 19.296], [-26.863, -9.355, 19.666], [-27.518, -12.942, 19.598], [-30.326, -10.285, 19.69], [-23.802, -3.008, 22.244], [-21.159, -5.465, 22.244], [-21.789, -8.904, 22.244], [-24.432, -6.447, 22.244], [-25.062, -9.886, 22.244], [-25.692, -13.326, 22.244], [-27.705, -7.43, 22.244], [-28.334, -10.869, 22.244], [-17.886, -4.482, 22.244], [-20.529, -2.025, 22.244], [-22.501, -1.534, 25.003], [-19.858, -3.991, 25.003], [-20.488, -7.43, 25.003], [-23.131, -4.973, 25.003], [-23.761, -8.412, 25.003], [-24.391, -11.852, 25.003], [-26.404, -5.956, 25.003], [-27.034, -9.395, 25.003], [-27.663, -12.834, 25.003], [-30.306, -10.378, 25.003]]}, "work_of_adhesion_is_capped": "The calculated work to part is larger than the metal's own work of cohesion, so the work of adhesion is the latter. The work to part is the interface's, and a margin of under about 0.1 J/m² doesn't settle which would break first.", "run_times": ["search of a film's placings with PET-MAD (121 atoms): 51 s on 16 vCPUs (Intel Xeon).", "r²SCAN+rVV10 relaxation of a slab, 5 runs (40 to 121 atoms): 68 to 1,027 s each on 16 vCPUs (AMD EPYC, Intel Xeon)."]}